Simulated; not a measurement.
{"formula": "Rh2Sn", "space_group": "Pnma", "property": "electron–phonon coupling and superconductivity", "method": {"name": "An attempt at harmonic phonons and their coupling to the electrons by linear response in r²SCAN, without spin–orbit coupling, and then at the isotropic Eliashberg equations, with an assumed μ* of 0.13, the conventional value (arXiv:cond-mat/9604124), which we take at the phonons' root mean square energy", "program": "dft", "known_error": "In our tests on 39 superconductors it gave 0.3 to 5.5 times the measured transition temperature, and typically 1.3 times, on 20 its λ was typically 1.5 times the value inferred from experiment, and a few metals that hardly superconduct, or don't, got transitions of up to 12 K."}, "notes": ["The DFT code relaxed the crystal again in r²SCAN, where its volume is the same. Linear response gave its harmonic phonons and their coupling to the electrons, on a mesh that stands for a supercell 12 Å wide. The electrons' smearing of 0.4 eV, with which the phonons were calculated, can hide a weak charge-density wave. For the sums over the Fermi surface, the phonons and their coupling were interpolated onto a much denser mesh."], "caution": "Some of these results are doubtful; see the notes after them.", "structure": {"cell": {"a": 5.544, "b": 4.235, "c": 8.04}, "sites": [["Rh", "4c", 0.0463, 0.25, 0.2245], ["Rh", "4c", 0.1689, 0.25, 0.5694], ["Sn", "4c", 0.1907, 0.25, 0.8988]], "relaxed_in": "r²SCAN", "starting_structure": "a measured one from the Crystallography Open Database"}, "values": {"electron_phonon_coupling_lambda": null, "superconducting_temperature_K": null}, "ground_state": {"method": "r²SCAN", "program": "dft", "energy_above_hull_meV_per_atom": 0, "magnetic_order": "ferromagnetic", "kind_of_order_is_decided_in_this_method": false}, "notes_on_the_results": {"notes": ["No value is given. The ground state has moments, which a run in PBEsol didn't keep, and this calculation is of the crystal without them.", "The run for the linear response has 2.5 times as many states at the Fermi level as the ground state's, so its coupling could be that of another state. Relaxed again, its volume is the same. The run's numbers follow all the same. They may be far off.", "Coupling: λ = 0.82, with 1.38 states per eV per atom at r²SCAN's Fermi level. The density of states is averaged over much less than 0.1 eV, and a mean over that range differs from it. The phonons that couple have a logarithmic mean of 13.3 meV and a root mean square of 15.4 meV, so λ⟨ω²⟩ = 195 meV². That product goes inversely as the mass of the atoms that move, so it weighs light atoms most, and compares the strength of scattering only between crystals of like masses. The highest phonon is 29.1 meV.", "Phonons under 14.1 meV give half of λ. By wavevector, the 43% of the zone that couples most strongly gives half. The three lowest of the 36 branches give 19%. By the atoms that move, Rh gives 0.56 and Sn gives 0.26.", "Transition: the isotropic Eliashberg equations give 5.8 K with an assumed repulsion of μ* = 0.13 at the phonons' root mean square energy, 7.4 K with 0.10 and 4.4 K with 0.16. McMillan's formula gives 6.1 K, and Allen and Dynes's 6.4 K.", "The anisotropic equations, which let the gap vary over the Fermi surface as it can in a clean crystal, and follow the density of states away from the Fermi level, give 7.0 K. At a quarter of that temperature, the middle 90% of the states at the Fermi level have gaps of 0.91 to 1.37 meV, a spread of 42% of their mean.", "The coupling makes the electrons 1 + λ = 1.82 times as heavy, and with that their heat capacity over the temperature is γ = 17.71 mJ/(mol K²) per formula unit. The bands alone give a plasma energy of E = 2.5 eV and a Fermi speed of v = 0.16 × 10⁶ m/s, in the mean over directions. Without defects, the London penetration depth is then ħc√(1 + λ)/E = 108 nm. Mitrović's fit gives a superconducting gap of Δ = 0.929 meV for the isotropic transition, and so a coherence length of ħv/(πΔ(1 + λ)) = 20.3 nm.", "With an eighth of the points on the mesh for the Fermi surface, λ comes out within 1%, and the transition within 0.1 K. The density of states on the mesh for the Fermi surface is 7% above the converged one, so λ is probably about as much too high. The figure that is given for the states at the Fermi level is the converged one, and not the mesh's. There were 2 runs, in which the phonons' mesh, the k-points and the Fermi surface's mesh stood for supercells of the following widths. At 12, 35 and 93 Å, the Fermi surface wasn't well resolved, and λ was 0.82. The run at 12, 35 and 140 Å gave this result. The phonons' own mesh wasn't refined. At q = (0, 0, 0.5), q = (0, 0.5, 0.5), q = (0.5, 0, 0.5) and q = (0.5, 0.5, 0.5) in the reciprocal axes of the cell that is given, where a distortion would double the primitive cell, the phonons are merely interpolated, so an instability there could be missed.", "The Fermi level lies on a narrow peak, where the density of states is 92% above its mean over about 0.2 eV either way. The smeared phonons don't feel that peak, and scattering would wash it out, so λ may be too high. Spin fluctuations are left out, and if they are strong here they would lower the transition, or remove it.", "The remaining notes are on the crystal's structure and ground state.", "The magnetic order is undecided, since the lowest states are too close to rank with confidence. DFT often gives a metal weak moments that the real one lacks, so this one's may not be real."]}, "run_times": {"this_property": ["r²SCAN single point (12 atoms, 48 k-points): 8 s on 4 vCPUs (AMD EPYC).", "r²SCAN single point (12 atoms, 490 k-points): 12 s on 16 vCPUs (AMD EPYC).", "r²SCAN relaxation (12 atoms, 210 k-points, 5 steps): 12 s on 16 vCPUs (AMD EPYC).", "r²SCAN DFPT electron–phonon coupling with its ground state, Boltzmann resistivity and Eliashberg equations, 2 runs (12 atoms, 216 k-points, 8-point q-mesh): 30 min (4,096-point fine k- and q-mesh) and 43 min (13,824-point fine k- and q-mesh) on 60 vCPUs (AMD EPYC).", "Together these used 73 vCPU-hours."]}}